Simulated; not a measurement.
{"formula": "RbI", "space_group": "Fm-3m", "property": "sound speeds, the Debye temperature, and rough estimates of the thermal conductivity", "method": {"name": "Christoffel's equation for sound, starting from the crystal as relaxed in revPBE", "program": "dft", "run_in": "revPBE", "by_quantity": ["Debye temperature, longitudinal speed of sound, transverse speed of sound: revPBE, from the elastic constants"], "in_general": "The elastic constants, from strained cells in the ground state's own method, give the speeds and the Debye temperature. Cahill's model gives the conductivity of a glass, and Slack's formula a rough one for the crystal, with no scattering calculated and the anharmonicity guessed from Poisson's ratio. In our test on 51 measured crystals, with r²SCAN's elastic constants, Slack's was typically off by a factor of 2.6, either way. The ground state's own program gives the stresses. Our own scripts fit the elastic constants to them, and apply the published formulas."}, "structure": {"cell": {"a": 7.712}, "sites": [["Rb", "4a", 0, 0, 0], ["I", "4b", 0.5, 0.5, 0.5]], "relaxed_in": "revPBE", "starting_structure": "a measured one from the Crystallography Open Database"}, "values": {"longitudinal_sound_speed_of_a_polycrystal_in_km/s": 2.03, "shear_sound_speed_of_a_polycrystal_in_km/s": 1.15, "Debye_mean_of_the_sound_speeds_in_km/s": 1.27, "highest_sound_speed_in_any_direction_in_km/s": 2.23, "lowest_sound_speed_in_any_direction_in_km/s": 1.01, "acoustic_impedance_of_a_polycrystal_in_MRayl": 6.2, "Debye_temperature_from_the_elastic_constants_in_K": 98, "least_lattice_thermal_conductivity_at_300_K_by_Cahill's_model_in_W/(m_K)": 0.16, "lattice_thermal_conductivity_at_300_K_by_Slack's_formula_in_W/(m_K)": 1.1}, "notes_on_the_results": {"notes": ["Sound, from the elastic constants by the DFT code's revPBE: in a polycrystal 2.03 km/s lengthwise and 1.15 in shear, from a bulk modulus of 7.2 GPa, a shear modulus of 4.1 GPa and a density of 3.08 g/cm³. Its acoustic impedance is 6.2 MRayl.", "The three waves' speeds in km/s are 2.23, 1.01 and 1.01 along a. Over all directions they range from 1.01 to 2.23.", "Debye temperature: 98 K, from a mean speed of 1.27 km/s, which is over the single crystal's directions and weights the slowest waves most.", "Cahill's model gives 0.16 W/(m K) at 300 K for the conductivity that its lattice would have as a glass, which is roughly the least that it could have.", "Slack's formula gives 1.1 W/(m K) at 300 K, for 2 atoms in the primitive cell and a Grüneisen parameter of 1.55, which is only guessed from Poisson's ratio, 0.26. No scattering of phonons was calculated."]}, "run_times": {"this_calculation": ["revPBE relaxation in a fixed cell for the elastic constants, 2 runs (2 atoms, 6×6×6 k-mesh, 1 step): 6 s each on 4 vCPUs (Intel Xeon)."]}}